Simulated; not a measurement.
{"material": "amorphous Al₂O₃", "defect": "S in place of O", "method": "These results are calculated by density functional theory, in the hybrid HSE06 unless a key names another functional. The film is modelled by 6 periodic cells, with no surface, which were chosen from 8 for a low energy and a wide gap. First the learned potential PET-MAD-S 1.6 quenched them from the melt at about 60 K/ps, with springs to keep hot anions from pairing. r²SCAN then aged each by keeping whichever of over 100 local disturbances lowered it, and r²SCAN+rVV10 relaxed it to zero stress. Plain r²SCAN then relaxed its atoms once more. Each site is a random O atom of a cell. The film only relaxes about the defect, and isn't melted or annealed with it, so an impurity that was there during growth may be bonded otherwise. Our plane-wave PAW DFT code relaxed each charge at fixed volume and spin, first in r²SCAN (500 eV) from distorted starts and from the neighbouring charges' structures, and then in HSE06 (450 eV) from the best of those, at the k-point (¼, ¼, ¼), with Γ too for the band edges. Spin–orbit coupling and zero-point motion are left out. Charged cells have Kumagai and Oba's correction, and vertical levels that of Gake et al., both in our own code, with the film's dielectric constants from perturbation theory in r²SCAN, at Γ in one to three of its cells.", "known_error": "In our tests, mostly on vacancies, H and main-group guests in oxides and nitrides, a site's thermodynamic level in HSE06 moved by 0.05 eV in VASP at the same structures (root mean square), by 0.2 in a cell four times as large, and by 0.2 with 60% more starts, which moved a mean of six sites by 0.1. Most hardly moved, and a few by 1 eV or more. Those starts moved HSE06's vertical levels by 0.4 eV, and formation energies in both HSE06 and r²SCAN by 0.2, apart from two sites in Si₃N₄. Where we compared them, HSE06's gaps of such cells lay from about 1.5 eV under measured ones (SiO₂ and AlN) to about 1 over (Nb₂O₅), so whether a level near an edge is in a real film's gap isn't settled.", "check_against_measurements": "In HSE06, eleven vertical levels in amorphous oxides were 0.9 eV from measured absorption, photoemission and detrapping energies (root mean square), which misses our bar of 0.6, though an absorption also has the attraction that these leave out. The error in a change was 1.2 eV, against 2.1 for predicting none. HSE06's thermodynamic levels in two silicate glasses failed against redox potentials in melts: under 80% of pairs were in order, and changes were worse than predicting none. A melt compensates each charge and these cells don't, and the errors follow the defect's charge, by about 1 eV for each unit.", "definitions": "A level is the Fermi level at which two relaxed charges are equal in energy, whatever barrier lies between them. A vertical level keeps the atoms of its first charge, and has no attraction between electron and hole. Each method's edges are its own highest filled and lowest empty levels of the same cell with nothing added. They can be tail states, and they and the film's own traps can lie on the miscoordinated atoms that a fast quench leaves. U is the level at which a charge gains an electron less that at which it loses one. It is given only at sites where every carrier is on or beside the defect, so its mean needn't be the difference of the mean levels. A carrier counts as spread if under about half of it lies in a sphere of 15 atoms' volume. So small a cell can't hold a shallow, hydrogen-like state. A state with no unpaired electron is spin-restricted. Each method has its own state of each charge, which is the lowest that it found, except that one with a spread carrier has to be 0.7 eV lower to count, and one with a carrier trapped elsewhere 0.5 eV. Charges that weren't tried can be lower, as the film itself can trap further carriers. A bond is any contact within 0.45 Å of the covalent radii's sum that no third atom bridges at over 80°. Formation energies have the Fermi level at the method's own valence edge, and exchange atoms with orthorhombic S₈ and O₂ molecules. They leave out what the glass itself gained, where undoing the defect shows a gain. An atom's spin or share is that in its Voronoi cell.", "charges_tried": ["+2", "+1", "0", "−1"], "site": "5 of 6", "place_angstrom": [5.82, 3.59, 7.51], "bonds_of_the_O_that_was_there_in_r2scan": "Al at 1.70, Al at 1.90, Al at 2.06 Å", "the_host_cells_atoms_by_number_of_bonds_in_r2scan": {"Al": {"4": 24, "5": 18, "6": 2}, "O": {"2": 4, "3": 58, "4": 4}}, "structure_before_relaxing_made_from_the_r2scan_host": {"lattice_angstrom": [[10.76, 0.053, -0.124], [0.053, 10.451, 0.085], [-0.123, 0.085, 10.452]], "positions_angstrom": {"Al1": [5.57, 2.21, 2.63], "Al2": [6.56, 7.58, 10.44], "Al3": [8.26, 2.24, 7.97], "Al4": [1.29, 0.27, 4.81], "Al5": [3.82, 8.8, 1.04], "Al6": [1.55, 2.89, 6.32], "Al7": [9.18, 9.46, 0.87], "Al8": [4.74, 8.93, 8.48], "Al9": [1.46, 7.59, 5.53], "Al10": [5.71, 5.03, 8.74], "Al11": [4.79, 2.95, 6.31], "Al12": [0.52, 2.79, 3.82], "Al13": [7.01, 4.79, 1.19], "Al14": [9.42, 7.19, 7.05], "Al15": [5.37, 8.27, 4.06], "Al16": [2.75, 3.85, 2.06], "Al17": [10.48, 10.25, 8.64], "Al18": [10.44, 5.08, 5.86], "Al19": [2.83, 6.94, 2.74], "Al20": [4.54, 10.47, 5.92], "Al21": [7.46, 10.22, 8.78], "Al22": [10.41, 4.63, 1.31], "Al23": [8.62, 9.51, 6.16], "Al24": [3.4, 6.16, 10.21], "Al25": [3.14, 4.82, 4.74], "Al26": [3.12, 3.59, 9.37], "Al27": [5.78, 2.25, 10.0], "Al28": [2.93, 1.21, 8.31], "Al29": [8.92, 5.18, 9.27], "Al30": [6.13, 7.31, 6.44], "Al31": [8.54, 0.95, 3.16], "Al32": [6.01, 5.14, 3.85], "Al33": [3.06, 6.56, 7.48], "Al34": [6.32, 10.14, 1.97], "Al35": [1.05, 0.19, 1.58], "Al36": [1.97, 8.87, 8.66], "Al37": [7.49, 4.44, 6.65], "Al38": [0.41, 7.01, 9.93], "Al39": [7.26, 1.35, 5.45], "Al40": [3.32, 0.72, 3.01], "Al41": [8.61, 3.69, 3.66], "Al42": [7.81, 7.52, 2.64], "Al43": [0.09, 2.44, 9.64], "Al44": [0.0, 8.19, 3.4], "O45": [5.49, 1.46, 5.67], "O46": [1.37, 1.04, 3.14], "O47": [6.76, 8.82, 3.2], "O48": [6.01, 1.39, 1.1], "O49": [0.59, 1.65, 5.54], "O50": [2.71, 6.13, 5.79], "O51": [1.42, 7.17, 3.69], "O52": [3.29, 5.27, 3.04], "O53": [8.05, 2.66, 6.27], "O54": [7.42, 4.56, 4.71], "O55": [8.45, 0.11, 4.7], "O56": [7.04, 1.45, 9.08], "O57": [8.14, 3.91, 8.41], "O58": [0.55, 8.76, 9.71], "O59": [2.18, 8.19, 7.05], "O60": [5.66, 6.67, 4.78], "O61": [8.12, 8.06, 0.96], "O62": [2.06, 6.72, 9.09], "O63": [5.58, 8.93, 0.88], "O64": [3.78, 5.03, 8.49], "O65": [10.69, 9.37, 1.88], "O66": [9.83, 6.63, 8.74], "O67": [9.94, 9.14, 7.24], "O68": [5.09, 0.41, 3.1], "O69": [5.96, 3.98, 10.24], "O70": [1.73, 2.61, 9.02], "O71": [7.2, 2.04, 3.66], "O72": [0.63, 9.15, 4.82], "O73": [3.06, 0.19, 4.79], "O74": [4.6, 7.49, 7.51], "O75": [3.69, 2.42, 2.53], "O76": [8.96, 9.92, 9.63], "O77": [0.31, 1.04, 0.32], "O78": [3.44, 9.02, 9.66], "O79": [9.87, 1.58, 8.32], "O80": [6.56, 5.89, 7.41], "O81": [1.49, 0.12, 8.21], "O82": [6.68, 6.2, 2.35], "O83": [2.82, 10.17, 1.64], "O84": [3.09, 4.43, 0.42], "O85": [3.17, 2.38, 6.88], "O86": [5.46, 9.03, 5.64], "O87": [3.96, 8.22, 3.06], "O88": [7.87, 7.94, 6.38], "O89": [8.11, 0.08, 1.75], "O90": [8.69, 4.37, 1.95], "O91": [10.12, 4.03, 10.1], "O92": [0.2, 6.18, 1.0], "O93": [7.58, 5.92, 10.23], "O94": [5.14, 6.53, 10.01], "O95": [4.21, 10.43, 7.67], "O96": [2.98, 7.2, 1.03], "O97": [8.94, 5.47, 6.64], "O98": [10.19, 4.22, 4.36], "O99": [4.72, 4.14, 5.0], "O100": [0.75, 4.2, 7.04], "O101": [7.59, 0.22, 7.0], "O102": [0.03, 6.78, 6.06], "O103": [9.26, 7.51, 3.5], "O104": [5.93, 3.94, 2.46], "O105": [4.11, 2.1, 9.4], "O106": [0.99, 3.67, 2.22], "O107": [6.44, 8.82, 8.99], "O108": [2.01, 3.51, 4.68], "O109": [9.7, 2.19, 3.15], "S110": [5.82, 3.59, 7.51]}}, "gap_in_hse06_ev": 5.31, "gap_in_r2scan_ev": 4.22, "levels": [{"charges": "+2/+1", "above_valence_edge_in_hse06_ev": 1.45, "below_conduction_edge_in_hse06_ev": 3.87, "above_valence_edge_in_r2scan_ev": 0.39}, {"charges": "+1/0", "above_valence_edge_in_hse06_ev": 1.43, "below_conduction_edge_in_hse06_ev": 3.88, "above_valence_edge_in_r2scan_ev": 0.66}, {"charges": "0/−1", "above_valence_edge_in_hse06_ev": 5.56, "below_conduction_edge_in_hse06_ev": -0.25, "above_valence_edge_in_r2scan_ev": 4.62, "notes_on_hse06": ["Here it lies above the conduction edge, so charge −1 is at best metastable.", "Here a carrier lies mainly on the film's atoms beyond the defect's first neighbours at charge −1, in a trap that the film has anyway or that the defect made."]}, {"charges": "+2/0", "above_valence_edge_in_hse06_ev": 1.44, "below_conduction_edge_in_hse06_ev": 3.87, "above_valence_edge_in_r2scan_ev": 0.52}], "vertical_levels": [{"from_charge": "+2", "to_charge": "+1", "above_valence_edge_in_hse06_ev": 4.67, "below_conduction_edge_in_hse06_ev": 0.64}, {"from_charge": "+1", "to_charge": "+2", "above_valence_edge_in_hse06_ev": -0.77, "below_conduction_edge_in_hse06_ev": 6.08, "notes_on_hse06": ["Here it lies within the valence band."]}, {"from_charge": "+1", "to_charge": "0", "above_valence_edge_in_hse06_ev": 2.99, "below_conduction_edge_in_hse06_ev": 2.32}, {"from_charge": "0", "to_charge": "+1", "above_valence_edge_in_hse06_ev": 0.05, "below_conduction_edge_in_hse06_ev": 5.26}], "u_by_charge_in_hse06_ev": {"+1": -0.02}, "states_in_hse06": [{"charge": "+2", "unpaired_electrons": 0, "carriers": "on or beside the defect", "lowest_of_the_charges_tried_at_fermi_levels": "below 1.44 eV", "formation_energy_in_r2scan_ev": 3.8, "correction_included_in_hse06_ev": 1.07, "bonds_of_the_added_S": "O at 1.72, Al at 2.18 Å", "new_bonds_between_anions": ["O80–S110 at 1.72 Å"], "other_minima": [{"uncorrected_energy_over_this_in_hse06_ev": 0.76, "unpaired_electrons": 2}], "unpaired_electrons_tried_in_either_method": [0, 2], "starts": {"HSE06": 2, "r²SCAN": 12}, "largest_force_ev_per_angstrom": 0.026, "relaxed_positions_of_atoms_that_moved_over_0.15_angstrom": {"Al2": [6.48, 7.78, 10.57], "Al10": [5.81, 5.35, 9.2], "Al11": [4.47, 2.84, 5.9], "Al30": [6.07, 7.47, 6.29], "Al37": [7.8, 4.34, 6.45], "O53": [8.21, 2.58, 6.15], "O57": [8.33, 3.89, 8.21], "O59": [2.38, 8.23, 7.07], "O64": [3.86, 5.13, 8.64], "O74": [4.82, 7.41, 7.59], "O80": [6.25, 5.18, 7.37], "O85": [3.05, 2.28, 6.79], "O88": [7.77, 7.95, 6.54], "O93": [7.45, 5.88, 10.01], "O94": [5.08, 6.65, 10.23], "O96": [2.84, 7.25, 1.0], "O97": [8.92, 5.64, 6.5], "O99": [4.66, 4.19, 4.85]}}, {"charge": "+1", "unpaired_electrons": 1, "carriers": "on or beside the defect", "formation_energy_in_r2scan_ev": 4.19, "correction_included_in_hse06_ev": 0.33, "bonds_of_the_added_S": "Al at 2.14, Al at 2.40, Al at 2.44 Å", "atoms_with_most_spin": [{"atom": "S110", "spin": 0.62}, {"atom": "O80", "spin": 0.22, "from_the_added_atom_angstrom": 2.4, "bonds": "Al at 1.84, Al at 1.85, Al at 1.94 Å"}], "unpaired_electrons_tried_in_either_method": [1], "starts": {"HSE06": 1, "r²SCAN": 13}, "largest_force_ev_per_angstrom": 0.027, "relaxed_positions_of_atoms_that_moved_over_0.15_angstrom": {"Al2": [6.49, 7.75, 10.54], "Al10": [5.94, 5.32, 9.09], "Al11": [4.48, 2.78, 5.93], "Al37": [7.66, 4.43, 6.52], "O45": [5.44, 1.38, 5.55], "O57": [8.26, 3.92, 8.29], "O80": [6.5, 5.73, 7.38], "O85": [3.03, 2.24, 6.79], "O93": [7.5, 5.88, 10.08], "O97": [8.96, 5.58, 6.53], "S110": [5.72, 3.45, 7.53]}}, {"charge": "0", "unpaired_electrons": 0, "lowest_of_the_charges_tried_at_fermi_levels": "above 1.44 eV", "formation_energy_in_r2scan_ev": 4.85, "bonds_of_the_added_S": "Al at 2.10, Al at 2.39, Al at 2.44, Al at 2.50, Al at 2.69 Å", "unpaired_electrons_tried_in_either_method": [0], "starts": {"HSE06": 1, "r²SCAN": 9}, "largest_force_ev_per_angstrom": 0.02, "relaxed_positions_of_atoms_that_moved_over_0.15_angstrom": {"Al10": [5.92, 5.25, 9.0], "Al11": [4.56, 2.81, 6.04], "O45": [5.44, 1.39, 5.49], "O53": [8.18, 2.66, 6.19], "O56": [7.21, 1.44, 9.28], "O57": [8.29, 3.92, 8.31], "O85": [3.05, 2.25, 6.79], "O93": [7.5, 5.88, 10.11], "O97": [8.95, 5.58, 6.53], "S110": [5.8, 3.26, 7.68]}}, {"charge": "−1", "unpaired_electrons": 1, "carriers": "some trapped elsewhere in the film", "formation_energy_in_r2scan_ev": 9.47, "correction_included_in_hse06_ev": 0.14, "bonds_of_the_added_S": "Al at 2.10, Al at 2.40, Al at 2.44, Al at 2.49, Al at 2.70 Å", "atoms_with_most_spin": [{"atom": "Al21", "spin": 0.3, "from_the_added_atom_angstrom": 3.8, "bonds": "O at 1.79, O at 1.81, O at 1.84, O at 1.84 Å"}, {"atom": "Al8", "spin": 0.18, "from_the_added_atom_angstrom": 4.7, "bonds": "O at 1.78, O at 1.82, O at 1.83, O at 1.83 Å"}, {"atom": "O107", "spin": 0.11, "from_the_added_atom_angstrom": 5.2, "bonds": "Al at 1.81, Al at 1.83, Al at 1.84 Å"}], "other_minima": [{"uncorrected_energy_over_this_in_hse06_ev": 0.4, "unpaired_electrons": 1, "carriers": "some spread over the cell"}], "unpaired_electrons_tried_in_either_method": [1], "starts": {"HSE06": 3, "r²SCAN": 9}, "largest_force_ev_per_angstrom": 0.016, "relaxed_positions_of_atoms_that_moved_over_0.15_angstrom": {"Al8": [4.89, 9.12, 8.58], "Al10": [5.84, 5.21, 8.98], "Al11": [4.56, 2.8, 6.04], "Al21": [7.33, 10.34, 8.98], "Al23": [8.51, 9.6, 6.3], "O45": [5.42, 1.38, 5.48], "O53": [8.22, 2.67, 6.16], "O56": [7.42, 1.61, 9.36], "O57": [8.35, 3.96, 8.24], "O74": [4.66, 7.59, 7.61], "O85": [3.04, 2.3, 6.79], "O97": [8.91, 5.63, 6.45], "O101": [7.56, 0.37, 7.14], "O107": [6.62, 8.65, 8.98], "S110": [5.83, 3.2, 7.66]}}]}